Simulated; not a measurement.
{"formula": "Ca2Mg2GeSi", "space_group": "P4mm", "property": "point defect", "of": {"defect": "Dy on Ca's site", "site": ["Ca", "1a", 0, 0, 0]}, "method": {"name": "r²SCAN supercell at one k-point, searched from several starting structures in PBEsol, corrected for its size, and set against HSE06's band edges, with the 4f electrons of Dy held in the core, as many as Dy³⁺ has", "program": "VASP 6.6.1, with our DFT code for the band edges and the permittivity, and pydefect 0.10.1 for the correction", "known_error": "This sort of defect wasn't checked systematically, but donors' levels deeper than 0.1 eV were 0.4 eV from measured ones on average, and anion vacancies' 0.6 eV; any level at which the 4f shell of Dy gains or loses an electron is missing, and so is any charge that needs one; formation energies were 0.5 eV off for Schottky and Frenkel pairs, nearly all in halides, and a like calculation of neutral oxygen vacancies was 0.8 eV off."}, "notes": ["Only the nearest neighbours are listed, so longer bonds may be left out."], "caution": "Some of these results are doubtful; see the notes after them.", "structure": {"cell": {"a": 4.391, "c": 7.295}, "sites": [["Ca", "1a", 0, 0, 0], ["Ca", "1b", 0.5, 0.5, 0.3086], ["Mg", "2c", 0.5, 0, 0.6554], ["Ge", "1a", 0, 0, 0.4214], ["Si", "1b", 0.5, 0.5, 0.8853]], "relaxed_in": "r²SCAN", "starting_structure": "a calculated one from the Open Quantum Materials Database"}, "values": {"host_band_gap_eV": 0.5, "stable_charges": [1, 0], "transition_levels": [{"charges": "+1/0", "above_valence_band_eV": 0.48, "below_conduction_band_eV": 0.01, "kind": "shallow donor"}], "formation_energy_with_fermi_level_at_valence_band_top_eV": {"+1": 0.32, "0": 0.81}, "formation_energy_with_fermi_level_in_mid_gap_eV": 0.57, "growth_for_these_energies": {"favours_the_defect": "most", "chemical_potentials_from_elements_at_0_K_eV": {"Dy": -0.86, "Ca": -0.39}, "in_equilibrium_with": ["the phases into which the crystal would decompose, in its place", "elemental Mg", "solid CaMgSi from the Materials Project", "solid Dy₂MgSi₂ from the Materials Project"]}}, "ground_state": {"method": "r²SCAN", "program": "our DFT code", "energy_above_hull_meV_per_atom": 24, "magnetic_order": "none"}, "notes_on_the_results": {"notes": ["Charges from +1 to −1 were calculated, in a supercell of 48 atoms whose images lie 11.4 Å apart. There, at one mean-value k-point, away from Γ, VASP relaxed eleven defect structures with PBEsol, and then, with r²SCAN, the best at each charge that the defect held. A relaxation stops, often at its first step in the second functional, once it is predicted to gain under 4 meV more in the first or 8 meV in the second, and that gain is counted. One that runs out of steps may have up to 50 meV left. The size correction (after Kumagai and Oba) uses a static permittivity of 23 to 27 by axis, from our DFT code's perturbation theory with r²SCAN. That functional gives this crystal a direct gap of only 0.32 eV, so the permittivity is a rough one, from a coarse k-mesh that avoids the points of high symmetry. Of two sites it is on the one that is lowest at a charge of +1, by 0.02 eV in PBEsol. Its other charges were started only there, and on another site its levels may differ.", "Aligned by the mean electrostatic potential, HSE06's valence-band top lies 0.16 eV below r²SCAN's, and its conduction-band bottom 0.06 eV above r²SCAN's, whose gap is 0.28 eV with the supercell's settings. Unless it is said below, a deep level stays put while those edges move, so its depth changes by that edge's shift.", "The level (+1/0) is shallow: no deeper state of its electron was found by a search that began in PBEsol, and a hydrogen-like model with a calculated band mass of 0.52 free-electron masses binds it by roughly 0.011 eV.", "At a charge of +1, it has 1 Ge at 2.99 Å, 4 Si at 3.13 Å and 4 Mg at 3.33 Å, where Ca had 1 Ge at 3.07 Å, 4 Si at 3.22 Å and 4 Mg at 3.34 Å.", "These energies put the crystal 24 meV per atom above its competing phases of other formulas, which is within the functional's error, so it is taken as level with them, which narrows the chemical potentials' range or fixes them.", "The 4f electrons of Dy are held in the core, so any band edge, level or trapping that they would bring is left out. At a charge of −1 the extra electrons spread widely from each of the search's usual starting structures that settled in PBEsol, whose conduction band lies too low. So four distorted starting structures were relaxed again at a k-point where that band lies 0.40 eV higher. None gave a settled structure with those electrons localised in the gap. A DX centre isn't ruled out.", "The remaining notes are on the crystal's structure and ground state.", "In r²SCAN, a gap as narrow as this crystal's is often half the real one, or less."]}, "run_times": {"this_property": ["Our DFT code, r²SCAN single point (6 atoms, 64 k-points): 7 s on 4 vCPUs (Intel Xeon).", "Our DFT code, HSE06 single point with band energies, 6 runs (6 atoms, 108 k-points): from 31 s (bands at 4 k-points) to 97 s (bands at 6 k-points) on 16 vCPUs, summing to 6.1 min.", "Our DFT code, r²SCAN single point with band energies (6 atoms, 128 k-points, bands at 4 k-points): 9 s on 4 vCPUs (Intel Xeon).", "Our DFT code, r²SCAN DFPT permittivity and Born charges with their ground state (6 atoms, 75 k-points): 3.2 min on 4 vCPUs (Intel Xeon).", "Our DFT code, r²SCAN DFPT Γ-point phonons with their ground state (6 atoms, 75 k-points): 10 min on 4 vCPUs (Intel Xeon).", "pydefect, finite-size charge corrections, 10 runs: 1 to 3 s each on 4 vCPUs (AMD EPYC), summing to 20 s.", "Its runs, timed or not, include those on the perfect crystal, and any on an element, but not those behind its hull of competing phases."]}}